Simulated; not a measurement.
{"formula": "Pb2MnReO6", "space_group": "I4mm", "property": "electric field gradients and quadrupole couplings", "method": {"name": "r²SCAN+U (U = 1.7 eV on Mn)", "program": "dft", "known_error": "In our tests on 74 crystals, none a known magnet or with a U, 83 quadrupole couplings lay typically 10% from the measured ones, but small ones can be far off, and in four salts with nearly degenerate d orbitals Fe's Mössbauer splittings were mostly 1.6 to 3 times too large."}, "notes": ["The gradients are for atoms at rest. Vzz is the tensor's principal value of largest size. A coupling is the size of eQVzz/h, for the isotope's tabulated quadrupole moment Q (Stone, IAEA, INDC(NDS)-0833, 2021). A site's number counts its element's sites in the structure's order. The gradients are calculated with harder PAW data than usual, which can change the gradients at elements other than Re by about a tenth.", "Spin–orbit coupling is left out, which can move the gradients at and beside Pb and Re. In our tests it moved some heavy elements' by next to nothing, and Bi's in Bi₂Se₃ by over half.", "The gradients are those of the magnetic state, whose order, uneven filling of the orbitals or slight distortion can give a site a gradient or an asymmetry that the structure's symmetry forbids. Where it makes a site's atoms differ, the largest is given. An NQR line leaves out the hyperfine field of that order, which would split it.", "The remaining notes are on the crystal's structure and ground state.", "The magnetic orders were compared without spin–orbit coupling, which is strong on Re, and can change which is lowest.", "r²SCAN+U can choose the wrong magnetic order, or give one to a crystal that really has none."], "caution": "The crystal's structure or ground state is in some doubt; see the notes after the results.", "structure": {"cell": {"a": 5.642, "c": 8.754}, "sites": [["Pb", "4b", 0, 0.5, 0], ["Mn", "2a", 0, 0, 0.2348], ["Re", "2a", 0, 0, 0.6912], ["O", "2a", 0, 0, 0.4643], ["O", "2a", 0, 0, 0.8931], ["O", "8c", 0.2435, 0.2435, 0.6651]], "relaxed_in": "r²SCAN+U (U = 1.7 eV on Mn)", "starting_structure": "a calculated one from the Materials Project"}, "values": {"sites": {"Pb": {"Vzz_1e21_V_per_m2": -15.8, "asymmetry": 0.52}, "Mn": {"Vzz_1e21_V_per_m2": -0.125, "asymmetry": 0.0, "isotope": "55Mn", "quadrupole_coupling_size_MHz": 1.0, "highest_NQR_line_MHz": 0.3}, "Re": {"Vzz_1e21_V_per_m2": 4.54, "asymmetry": 0.0, "Vzz_axis": "along c (towards a neighbouring O)", "isotope": "187Re", "quadrupole_coupling_size_MHz": 213, "highest_NQR_line_MHz": 63.9}, "O1": {"Vzz_1e21_V_per_m2": 3.02, "asymmetry": 0.0, "isotope": "17O", "quadrupole_coupling_size_MHz": 1.87, "highest_NQR_line_MHz": 0.56}, "O2": {"Vzz_1e21_V_per_m2": -3.45, "asymmetry": 0.0, "isotope": "17O", "quadrupole_coupling_size_MHz": 2.14, "highest_NQR_line_MHz": 0.642}, "O3": {"Vzz_1e21_V_per_m2": 3.83, "asymmetry": 0.11, "isotope": "17O", "quadrupole_coupling_size_MHz": 2.37, "highest_NQR_line_MHz": 0.71}}}, "ground_state": {"method": "r²SCAN+U", "program": "dft", "energy_above_hull_meV_per_atom": 6, "magnetic_order": "antiferromagnetic"}, "notes_on_the_results": {"notes": ["By Löwdin's projections, Re's d orbitals hold 4.65 electrons, and dxy + dx²−y² − (dxz + dyz)/2 − dz² is +0.41, with z along the axis of Vzz. These counts move charge from anions to cations, so they compare only between sites with like neighbours, and to about 0.03 electron. A positive imbalance makes Vzz more positive, but uneven p orbitals, which aren't counted, often outweigh it.", "The remaining notes are on the crystal's structure and ground state.", "The crystal's relaxation began in space group Fm-3m with 10 atoms in the primitive cell, and didn't keep that symmetry.", "Against the structure on which the magnetic orders were first compared, the lowest one's relaxation strains the crystal by up to 7.5% and shifts atoms by up to 0.38 Å.", "The electrons with a U may settle in several states, and this is the lowest that a search found in this cell.", "The crystal has moments on Re, which has no U, and in our tests on such compounds so narrow a gap in r²SCAN+U was typically a seventh of HSE06's."]}, "run_times": {"this_property": ["r²SCAN+U single point with electric field gradients (20 atoms, 392 k-points, spin-polarised, 800 eV cutoff): 5.5 min on 16 vCPUs (AMD EPYC).", "r²SCAN+U single point (20 atoms, 392 k-points, spin-polarised): 2.6 min on 16 vCPUs (AMD EPYC).", "Together these used 2.2 vCPU-hours."]}}